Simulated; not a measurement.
{"series": "The size of W on a site in metals", "what_changes": "the host", "about": "These values are gathered from the members' own records, and the series may have further members that aren't given here. A pair of members is compared in the methods that have both. The methods disagree on it if two put it in opposite orders, each by more than any stated margin, and it's otherwise too close to tell if one is within that margin. Signs are counted likewise. A percentage is null where the mean size is within the margin. Agreement between methods doesn't show that they're right.", "quantities": [{"quantity": "the relaxation volume, in Å³", "methods_and_checks": ["Plane-wave PAW DFT, from supercells' stresses, with each method on its own lattice. On about 4×4×4 k-points the main method (PBEsol, or RPBE in Fe, Co and Ni) missed 63 measured volumes of solutes and vacancies in elemental metals by just over 25% of their mean size on average, with every clear sign right, which narrowly fails a mark that was set beforehand. It was worst in iron and for both vacancies that were checked, whose contractions came out about twice the measured ones. No compound was checked. The series' departures from straight lines depend on the k-mesh, and are unsure."], "members": [{"member": "bcc Fe", "RPBE": 6.6, "PBEsol": 6.0}, {"member": "bcc Mo", "PBEsol": 0.4, "r²SCAN": 0.3, "RPBE": 0.3}, {"member": "bcc Nb", "PBEsol": -2.2}, {"member": "bcc Ta", "PBEsol": -2.3, "r²SCAN": -2.5, "RPBE": -2.7}, {"member": "fcc Ag", "note": "In this host even 6×6×6 k-points leave a solute's relaxation volume somewhat uncertain."}, {"member": "fcc Al", "PBEsol": -5.1, "r²SCAN": -3.0, "RPBE": -5.4}, {"member": "fcc Au", "PBEsol": -1.1, "r²SCAN": -0.7, "RPBE": -1.8}, {"member": "fcc Co", "RPBE": 4.0, "PBEsol": 2.9}, {"member": "fcc Cu", "PBEsol": 5.7, "r²SCAN": 5.9, "RPBE": 5.1}, {"member": "fcc Ir", "PBEsol": 1.3, "r²SCAN": 1.4, "RPBE": 1.3}, {"member": "fcc Ni", "RPBE": 4.4, "PBEsol": 4.6}, {"member": "fcc Pt", "PBEsol": 0.1, "RPBE": -0.3}, {"member": "fcc Rh", "PBEsol": 1.9, "r²SCAN": 1.9, "RPBE": 1.7}, {"member": "hcp Co", "RPBE": 3.7, "PBEsol": 3.4}, {"member": "hcp Ru", "PBEsol": 2.3, "r²SCAN": 2.3, "RPBE": 2.3}, {"member": "hcp Ti", "PBEsol": -1.8, "r²SCAN": -2.2, "RPBE": -2.4}]}]}